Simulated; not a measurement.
{"formula": "TlCdCo2Br8", "space_group": "P-1", "property": "magnetic ground state among collinear orders", "method": {"name": "r²SCAN+U+rVV10 (U = 2.3 eV on Co)", "program": "dft", "known_error": "On oxides and halides with a U in our tests, it told rightly whether a magnet has a net moment or is an antiferromagnet in 158 of 184, missed measured ordered moments by 0.3 μB on average, and gave an order to 10 of 11 that really have none. Its competing phases and elements may have used any of our builds. Put on one zero, their energies agreed within 0.13 meV per atom in nine of ten, but about one magnetic run in fifty ended in another state."}, "notes": ["The moments are spins alone, and a site's is that within a sphere whose radius is about 0.4 of its atom's shortest bond.", "A label such as Br3 counts that element's sites, in the structure's order.", "The values with spin–orbit coupling rest on a further run, with no atom moved and the spins started along c. All the others leave it out.", "With a U, an order of the d orbitals can distort a crystal far more than it really does."], "caution": "Some of these results are doubtful; see the notes after them.", "values": {"magnetic_order": "antiferromagnetic", "kind_of_order_is_decided_in_this_method": false, "net_moment_μB_per_formula_unit": 0.0, "site_moments_μB": {"Co": [2.62, -2.62], "Br3": [0.25, -0.25], "Br1": [0.08, -0.08], "Br4": [0.05, -0.05], "Br2": [0.04, -0.04]}, "with_spin_orbit": {"sizes_of_spin_moments_μB": {"Co": 2.61, "Br": {"from": 0.04, "to": 0.24}}}, "without_it_on_the_same_k_points": {"sizes_of_spin_moments_μB": {"Co": 2.62, "Br": {"from": 0.04, "to": 0.25}}}, "list_of_orders_from_another_structure_or_filling": [{"order": "the ground state's order (spins opposed in half of the Co–Co pairs at 5.98 Å and 2/3 at 6.61 Å)", "energy_meV_per_magnetic_atom": -6.4}, {"order": "spins opposed in 1/3 of the Co–Co pairs at 5.98 Å and 2/3 at 6.61 Å", "energy_meV_per_magnetic_atom": -4.1}, {"order": "spins opposed in half of the Co–Co pairs at 5.98 Å and none at 6.61 Å", "energy_meV_per_magnetic_atom": -3.4}, {"order": "spins opposed in 2/3 of the Co–Co pairs at 5.98 Å and 2/3 at 6.61 Å", "energy_meV_per_magnetic_atom": -1.4}, {"order": "parallel spins", "energy_meV_per_magnetic_atom": 0}, {"order": "spins opposed in all of the Co–Co pairs at 5.98 Å and none at 6.61 Å", "energy_meV_per_magnetic_atom": 8.7}]}, "structure": {"cell": {"a": 6.629, "b": 6.649, "c": 9.787, "alpha": 92.52, "beta": 105.5, "gamma": 119.82}, "sites": [["Tl", "1a", 0, 0, 0], ["Cd", "1g", 0, 0.5, 0.5], ["Co", "2i", 0.4787, 0.236, 0.7459], ["Br", "2i", 0.0939, 0.2148, 0.6782], ["Br", "2i", 0.2084, 0.4204, 0.3077], ["Br", "2i", 0.392, 0.7192, 0.9961], ["Br", "2i", 0.4518, 0.8784, 0.6578]], "relaxed_in": "r²SCAN+U+rVV10 (U = 2.3 eV on Co)", "starting_structure": "a calculated one from the Alexandria database"}, "ground_state": {"method": "r²SCAN+U+rVV10", "program": "dft", "energy_above_hull_meV_per_atom": 121}, "notes_on_the_results": {"notes": ["By their coarse meshes of k-points, the list's energies can be several meV off.", "The runs in the list of orders had another structure, spin state or filling of the orbitals than the ground state, so their energies don't measure the coupling of its spins.", "The crystal's relaxation began in space group R-3 with 12 atoms in the primitive cell, and didn't keep that symmetry.", "The magnetic order is undecided, since the lowest states are too close to rank with confidence. One of them has a net moment of 7.0 μB per formula unit, and the values are for another. Spins are opposed in all of the Co–Co pairs at 5.78 Å and in none at 5.82 Å. The spins form (1 0 −1) layers 2.6 to 3.0 Å apart, two up and two down.", "This is the lowest state found from 11 collinear starts. The list's distances and energies, per Co, are from rougher runs with fewer k-points, on the structure to which parallel spins first relaxed. With the two compared states relaxed and with the full k-points, this state lies 1.9 meV per Co below parallel spins. The list leaves out further states, from +1.2 up.", "Parallel spins gain 26 meV per Co on leaving the crystal's symmetry, under which the electrons share a degenerate level's orbitals equally. That comes from filling some of those orbitals rather than others, together with the distortion, and mostly from the filling if the atoms hardly move. The comparison of the orders allows for it.", "The electrons with a U may settle in several states, and this is the lowest that a search found in this cell. The orbitals with a U have less symmetry than the starting structure, and the atoms were free to follow.", "The ground state's Fermi level lies about 0.2 eV below a gap of about 2.4 eV, with 2 holes between them for every 24 atoms.", "The crystal comes out as a metal with its U, which suits insulators: a U favours moments, and an order of charges or orbitals that would open a gap can be missed."]}}